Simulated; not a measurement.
{"material": "amorphous As₃₉Si₂₉Te₃₂", "family": "infrared chalcogenide glasses", "design": {"base": "Te", "second": "Si", "second_percent": 29, "third": "As", "third_percent": 39, "fourth": null, "fourth_percent": 0}, "nominal_atomic_percent": {"As": 39.0, "Si": 29.0, "Te": 32.0}, "method": "One cell of this glass, which learned potentials quenched from the melt and DFT then relaxed. One cell's values scatter about the glass's. The melts were cooled under a load, which was chosen to bring six trial glasses near their measured densities. So fast a quench leaves more disorder than a real glass has, and the composition may really crystallise or unmix. VASP then calculated the cells in r²SCAN+rVV10 at one k-point, without spin. A cell counts as relaxed if no force is over 0.15 eV/Å. A learned potential proposes how the ions follow a strain or a field, and directions in which it slides are pinned. That can leave one cell's modulus a fifth too high. The moduli are Voigt's averages, an upper bound. Neighbours are counted within 0.4 Å of the sum of their covalent radii but not across four-membered rings, and their means are over the atoms. The mean bond length averages each kind of bond's median. The formation energy is from the elements' crystals and molecules, whose runs had their own cutoff and k-meshes, with no correction. The electrons' responses are plain r²SCAN's. The spectrum is of independent electrons on a finer mesh, with the empty bands raised by HSE06's shift. Tauc's line is fitted where α is 100,000 to 400,000 per cm. The index is at 1550 nm, from that spectrum alone. The index leaves out the defects' absorption, below the Tauc gap or under 0.25 eV in r²SCAN. A nearly gapless cell's index can be a fifth from the others'.", "check_against_measurements": {"summary": "Against measurements on chalcogenide films and glasses, this method's mean error, and its root-mean-square error in a change, were: density 3% low and 4% (32 cases, and 1 with no value); Young's modulus 14% low and 20% (32 cases); index 7% high and 11% (18 cases); dielectric constant κ 4% high and 24% (8 cases, and 2 with no value); Tauc gap 22% low and 29% (27 cases). Over amorphous materials of all sorts, they were 1% high and 2% for 50 bond lengths, and 1% high and 13% for 53 coordination numbers. Between like materials the Tauc gap did no better than predicting no change. There were too few cases to judge dielectric constant κ. No formation energy or thermal conductivity was compared.", "properties": {"density": {"bar": "met", "least_change_taken_as_resolved": "10%"}, "Young's modulus": {"bar": "missed, with an error in a change of 20%, against a bar of 13% and 44% for predicting no change", "least_change_taken_as_resolved": "22%"}, "refractive index": {"bar": "missed, with an error in a change of 11%, against a bar of 3.5% and 22% for predicting no change", "least_change_taken_as_resolved": "13%"}, "mean bond length": {"bar": "missed, with an error in a change of 2.7% among films, against a bar of 2% and 22% for predicting no change", "least_change_taken_as_resolved": "4%"}, "mean coordination number": {"bar": "missed, with an error in a change of 13% (15% among films), against a bar of 10% and 69% for predicting no change", "least_change_taken_as_resolved": "17%"}}, "failed": {"Tauc gap, between like materials": "an error in a change of 29%, against a bar of 9% and 24% for predicting no change"}}, "atoms_in_the_cell": {"As": 38, "Si": 28, "Te": 31}, "density_g_per_cm3": 4.388, "youngs_modulus_gpa": 28.963, "mean_coordination": 3.01, "mean_bond_length_angstrom": 2.5, "formation_energy_ev_per_atom": 0.065, "static_dielectric_constant": 14.56, "refractive_index": 3.65, "tauc_gap_ev": 0.719, "bulk_modulus_gpa": 20.994, "shear_modulus_gpa": 11.402, "electronic_dielectric_constant": 11.678, "hse06_gap_between_levels_at_gamma_ev": 0.67, "failures": [], "structure_from_the_learned_potential": {"cubic_cell_side_angstrom": 14.117, "positions_angstrom": {"As": [[0.647, 11.702, 5.475], [7.789, 0.439, 11.432], [0.372, 3.825, 11.177], [4.275, 13.325, 12.579], [6.156, 11.713, 5.822], [13.051, 13.267, 4.639], [0.644, 12.304, 1.457], [10.063, 7.325, 3.963], [7.283, 8.051, 6.859], [11.092, 3.948, 12.79], [12.514, 4.622, 6.07], [7.943, 1.71, 0.739], [5.867, 2.648, 13.814], [13.803, 10.584, 12.061], [4.934, 11.707, 10.819], [5.784, 7.839, 11.885], [7.6, 2.686, 4.313], [12.915, 8.735, 6.177], [9.048, 9.707, 6.344], [7.733, 6.691, 4.75], [4.01, 13.114, 9.032], [11.232, 13.722, 11.88], [9.415, 13.624, 5.388], [2.502, 3.972, 7.107], [1.534, 12.613, 9.328], [0.967, 8.524, 0.912], [0.282, 5.131, 0.68], [1.075, 12.649, 11.829], [7.152, 0.704, 2.82], [12.363, 7.472, 12.266], [8.778, 4.738, 5.952], [5.2, 0.941, 6.589], [11.254, 11.979, 5.695], [10.221, 10.547, 13.179], [7.899, 12.281, 8.453], [12.372, 6.041, 1.725], [10.995, 13.944, 1.664], [12.03, 12.795, 7.902]], "Si": [[11.658, 11.434, 11.486], [13.959, 6.556, 6.006], [13.442, 3.574, 13.303], [0.313, 6.993, 13.307], [5.581, 1.118, 11.969], [8.259, 10.587, 11.884], [3.889, 7.526, 13.222], [9.278, 10.372, 8.591], [10.646, 7.986, 6.141], [5.645, 2.496, 8.272], [5.835, 11.261, 3.497], [13.616, 1.777, 10.315], [11.115, 6.133, 13.819], [5.576, 9.384, 5.851], [13.501, 0.215, 12.077], [11.463, 10.898, 9.172], [13.779, 10.399, 0.379], [10.145, 12.865, 13.84], [10.697, 5.083, 4.526], [6.74, 6.296, 13.434], [5.954, 12.52, 14.063], [7.947, 13.751, 13.668], [4.037, 11.888, 6.953], [12.599, 12.359, 2.5], [9.099, 13.411, 3.061], [1.987, 4.316, 4.803], [5.352, 2.768, 5.193], [7.249, 12.366, 10.694]], "Te": [[2.598, 13.547, 5.685], [1.655, 10.704, 3.317], [5.117, 8.856, 3.404], [11.181, 3.756, 2.419], [8.606, 8.646, 10.302], [14.024, 2.951, 4.644], [4.127, 2.445, 10.34], [9.861, 0.053, 8.625], [2.168, 6.691, 11.628], [8.218, 11.046, 2.621], [8.013, 2.704, 8.79], [1.24, 6.047, 8.084], [4.502, 12.793, 1.986], [11.623, 2.546, 9.038], [1.541, 6.707, 4.146], [7.279, 4.178, 12.221], [7.606, 4.506, 2.516], [10.754, 1.671, 4.953], [12.196, 5.104, 10.645], [10.145, 6.14, 7.798], [5.102, 4.743, 6.926], [3.655, 3.143, 3.348], [0.065, 1.367, 0.108], [11.87, 9.967, 2.064], [6.475, 9.915, 13.623], [0.905, 0.898, 8.449], [13.076, 8.94, 8.819], [3.378, 9.461, 7.15], [8.909, 7.265, 0.358], [3.079, 9.749, 14.068], [4.81, 6.016, 0.939]]}}, "structure_relaxed_by_dft": {"cubic_cell_side_angstrom": 14.214, "positions_angstrom": {"As": [[0.593, 11.745, 5.533], [7.907, 0.415, 11.436], [0.145, 3.966, 11.307], [4.333, 13.578, 12.601], [6.17, 11.925, 5.784], [13.083, 13.267, 4.608], [0.61, 12.309, 1.455], [10.128, 7.375, 4.073], [7.294, 8.141, 6.876], [11.071, 3.934, 13.083], [12.649, 4.676, 6.237], [8.064, 1.659, 0.649], [6.066, 2.737, 13.794], [13.911, 10.651, 12.071], [4.919, 11.896, 10.854], [5.839, 7.916, 12.025], [7.639, 2.695, 4.277], [13.005, 8.803, 6.324], [9.113, 9.769, 6.428], [7.794, 6.757, 4.837], [4.009, 13.301, 9.03], [11.396, 13.831, 12.004], [9.435, 13.753, 5.387], [2.543, 4.004, 7.053], [1.514, 12.743, 9.357], [1.041, 8.556, 0.86], [0.154, 5.102, 0.923], [1.116, 12.698, 11.888], [7.209, 0.736, 2.741], [12.511, 7.402, 12.412], [8.786, 4.792, 6.123], [5.131, 1.117, 6.483], [11.235, 12.036, 5.671], [10.295, 10.637, 13.171], [7.898, 12.271, 8.469], [12.336, 6.088, 1.871], [11.082, 13.957, 1.655], [12.086, 12.856, 7.877]], "Si": [[11.773, 11.551, 11.525], [14.075, 6.632, 6.155], [13.45, 3.638, 13.5], [0.341, 6.86, 13.526], [5.726, 1.201, 11.948], [8.311, 10.696, 11.912], [4.036, 7.419, 13.453], [9.351, 10.425, 8.678], [10.725, 8.059, 6.248], [5.771, 2.561, 8.207], [5.844, 11.401, 3.464], [13.696, 1.798, 10.477], [11.223, 6.164, 14.006], [5.641, 9.548, 5.832], [13.666, 0.202, 12.229], [11.542, 10.991, 9.215], [13.882, 10.406, 0.302], [10.217, 12.935, 13.9], [10.758, 5.199, 4.844], [6.962, 6.416, 13.541], [5.961, 12.638, 14.073], [8.011, 13.799, 13.684], [4.031, 12.076, 6.929], [12.65, 12.317, 2.484], [9.164, 13.541, 3.054], [1.915, 4.402, 4.753], [5.351, 2.916, 5.04], [7.26, 12.453, 10.716]], "Te": [[2.438, 13.665, 5.708], [1.557, 10.705, 3.348], [5.264, 8.951, 3.378], [11.059, 3.707, 2.757], [8.684, 8.696, 10.397], [14.012, 3.052, 4.55], [4.283, 2.545, 10.312], [9.905, 14.098, 8.69], [2.356, 6.089, 12.143], [8.253, 11.206, 2.61], [8.075, 2.744, 8.924], [1.333, 6.075, 8.169], [4.444, 12.765, 1.833], [11.618, 2.456, 9.271], [1.469, 6.831, 4.218], [7.409, 4.332, 12.198], [8.259, 4.493, 2.411], [10.892, 1.667, 5.27], [11.975, 5.054, 10.805], [10.191, 6.197, 7.917], [5.088, 4.859, 6.781], [3.555, 3.211, 3.252], [0.11, 1.447, 0.129], [11.959, 9.911, 1.945], [6.562, 9.994, 13.693], [0.894, 0.962, 8.581], [13.109, 8.972, 8.969], [3.401, 9.617, 7.06], [9.068, 7.403, 0.415], [3.083, 9.678, 13.892], [5.155, 6.037, 1.063]]}}, "run_times": ["melt and quench on a learned NEP in LAMMPS, and an anneal on PET-MAD-S 1.6, 6 runs (97 to 103 atoms): 677 to 1,319 s each on 4 vCPUs (AMD EPYC, Intel Xeon).", "r²SCAN+rVV10 relaxation in VASP, 6 runs (97 to 103 atoms): 305 to 1,207 s each on 16 vCPUs (AMD EPYC, Intel Xeon).", "r²SCAN response to a field in VASP, 4 runs (97 to 103 atoms): 1,590 to 3,509 s each on 16 vCPUs (AMD EPYC, Intel Xeon).", "r²SCAN+rVV10 force constants in VASP, 4 runs (97 to 103 atoms): 639 to 977 s each on 16 vCPUs (AMD EPYC).", "r²SCAN+rVV10 elastic constants in VASP, 6 runs (97 to 103 atoms): 695 to 2,037 s each on 16 vCPUs (AMD EPYC).", "HSE06 levels in VASP, 4 runs (97 to 103 atoms): 140 to 299 s each on 16 vCPUs (AMD EPYC).", "r²SCAN optical spectrum in VASP, 4 runs (97 to 103 atoms): 377 to 883 s each on 16 vCPUs (AMD EPYC, Intel Xeon)."]}